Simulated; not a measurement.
{"formula": "Y2Ge2O7", "space_group": "Fd-3m", "property": "point defect", "of": {"defect": "O vacancy", "site": ["O", "48f", 0.4236, 0.125, 0.125]}, "method": {"name": "HSE06 supercell at one k-point, with the atoms held where r²SCAN left them after a search in PBEsol, and corrected for its size", "program": "VASP 6.6.1, with our DFT code for the band gap and the permittivities, and pydefect 0.10.1 for the correction", "known_error": "Seven anion vacancies' levels were 0.5 eV from measured ones on average."}, "notes": ["The remaining notes are on the crystal's structure and ground state.", "The gap in r²SCAN is typically 20 to 30% too narrow, by our tests."], "caution": "Some of these results are doubtful; see the notes after them.", "values": {"host_band_gap_eV": 5.19, "stable_charges": [2, 0, -1, -2], "transition_levels": [{"charges": "+2/0", "above_valence_band_eV": 3.5, "below_conduction_band_eV": 1.69}, {"charges": "0/-1", "above_valence_band_eV": 4.98, "below_conduction_band_eV": 0.2}, {"charges": "-1/-2", "above_valence_band_eV": 5.0, "below_conduction_band_eV": 0.19}]}, "structure": {"origin_choice": 2, "cell": {"a": 9.915}, "sites": [["Y", "16c", 0, 0, 0], ["Ge", "16d", 0.5, 0.5, 0.5], ["O", "8a", 0.125, 0.125, 0.125], ["O", "48f", 0.4236, 0.125, 0.125]], "relaxed_in": "r²SCAN", "starting_structure": "a calculated one from the Materials Project"}, "ground_state": {"method": "r²SCAN", "program": "our DFT code", "energy_above_hull_meV_per_atom": 0, "magnetic_order": "none"}, "notes_on_the_results": {"notes": ["Charges from +2 to −2 were calculated, in a supercell of 88 atoms whose images lie 9.9 Å apart. There, at one mean-value k-point, away from Γ, VASP relaxed 13 defect structures with PBEsol, and then, with r²SCAN, the best at each charge that the defect held. A relaxation stops, often at its first step in the second functional, once it is predicted to gain under 4 meV more in the first or 8 meV in the second, and that gain is counted. One that runs out of steps may have up to 50 meV left. The size correction (after Kumagai and Oba) uses a static permittivity of 16.7. Of two sites it is on the one that is lowest at a charge of +2, by 2.71 eV in PBEsol. Its other charges were started only there, and on another site its levels may differ.", "VASP then ran HSE06 on five of the defect's structures and on the perfect cell, with the atoms held. Those are the states that were stable in r²SCAN or might become so, and the hybrid hasn't tested any other charge. The valence-band top is the perfect cell's highest level, moved by r²SCAN's step from its k-point to the true top, and the gap of 5.2 eV is HSE06's by our DFT code.", "As the Fermi level rises through the gap, the defect's charge goes from +2 to 0, then −1, then −2. (+2/0) lies 3.50 eV above the valence-band top and 1.69 eV below the conduction-band bottom. It takes more than one electron at once (negative U), and there the charge +1 lies 0.11 eV higher. (0/−1) lies 4.98 eV above the valence-band top and 0.20 eV below the conduction-band bottom. (−1/−2) lies 5.00 eV above the valence-band top and 0.19 eV below the conduction-band bottom.", "Counting from the valence-band top, the study from r²SCAN's energies, in the same gap, has (+2/0) at 3.42 eV; (0/−1) at 5.02 eV; (−1/−2) at 5.15 eV.", "At a charge of +2, its 2 nearest Ge (at first 1.91 Å away) move about 0.2 Å outwards. At a charge of 0, its 2 nearest Ge (at first 1.91 Å away) move about 0.15 Å inwards. At a charge of −1, with one unpaired electron and 46% of the atoms' spin on two Ge, its 2 nearest Ge (at first 1.91 Å away) move about 0.15 Å inwards. At a charge of −2, its 2 nearest Ge (at first 1.91 Å away) move about 0.2 Å inwards.", "That near the conduction-band bottom, and at so high a charge, (−1/−2) may not lie in the gap at all, given the error of the correction for the cell's size.", "The charge −1 is stable by only 0.01 eV, which is within this method's error, so it may not be stable at all. HSE06 often makes so wide a gap too narrow, by a few tenths of an eV or, in the widest, by over 2 eV, so levels may lie further from one edge or both than is given, and one just inside the true gap may be missed."]}, "run_times": {"this_property": ["Our DFT code, r²SCAN single point (22 atoms, 4×4×4 k-mesh): 6 s on 4 vCPUs (Intel Xeon 6975P-C).", "Our DFT code, HSE06 single point with band energies, 2 runs (22 atoms, 3×3×3 k-mesh, bands at 1 k-point): 18 to 24 s each on 16 vCPUs (AMD EPYC).", "Our DFT code, r²SCAN single point with band energies (22 atoms, 4×4×4 k-mesh, bands at 4 k-points): 7 s on 4 vCPUs (Intel Xeon 6975P-C).", "Our DFT code, r²SCAN DFPT Γ-point phonons, permittivity and Born charges with their ground state (22 atoms, 4×4×4 k-mesh, further k-points of its own for the field's response): 7.3 min on 4 vCPUs (AMD EPYC 7R43).", "pydefect, finite-size charge corrections, 18 runs: 2 to 3 s each on 4 vCPUs (AMD EPYC), summing to 44 s.", "Its runs, timed or not, include those on the perfect crystal, and the semilocal search for the defect's structures."]}}